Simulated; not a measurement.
{"formula": "PdSb3Se6", "space_group": "P2_1/m", "property": "plasma frequency and Fermi velocity", "method": {"name": "r²SCAN+rVV10", "program": "The DFT code and BoltzTraP2 26.3.1", "known_error": "In our tests on 28 metals, its plasma frequencies missed the measured ones by 13% in the median and were mostly too high, most of all in the magnets Fe and FeSn, at 1.7 and 2.6 times the measured."}, "notes": ["BoltzTraP2 interpolated the bands from 817 irreducible k-points. The sums over the Fermi surface are at 300 K, without spin–orbit coupling. The plasma frequency is Drude's, unscreened. All electrons are taken to have one mean free path λ, which isn't calculated. Correlations that make electrons heavier are left out."], "caution": "Some of these results are doubtful; see the notes after them.", "structure": {"cell": {"a": 9.79, "b": 3.852, "c": 15.046, "beta": 109.73}, "sites": [["Pd", "2e", 0.0619, 0.25, 0.1105], ["Sb", "2e", 0.1008, 0.25, 0.6435], ["Sb", "2e", 0.3258, 0.25, 0.4147], ["Sb", "2e", 0.6433, 0.25, 0.9398], ["Se", "2e", 0.1107, 0.25, 0.95], ["Se", "2e", 0.4722, 0.25, 0.5975], ["Se", "2e", 0.5436, 0.25, 0.1355], ["Se", "2e", 0.7682, 0.25, 0.8089], ["Se", "2e", 0.8409, 0.25, 0.5185], ["Se", "2e", 0.9407, 0.25, 0.2469]], "relaxed_in": "r²SCAN+rVV10", "starting_structure": "a calculated one from the Alexandria database"}, "values": {"plasma_frequency_eV": 1.05, "rms_fermi_velocity_1e5_m_per_s": 2.19, "resistivity_times_mean_free_path_1e-16_ohm_m2": 112, "lowest_plasma_frequency_eV": 0.32, "highest_plasma_frequency_eV": 1.63, "resistivity_times_mean_free_path_along_best_axis_1e-16_ohm_m2": 49.0, "resistivity_times_mean_free_path_along_worst_axis_1e-16_ohm_m2": 838}, "ground_state": {"method": "r²SCAN+rVV10", "program": "dft", "energy_above_hull_meV_per_atom": 61, "magnetic_order": "none"}, "notes_on_the_results": {"notes": ["The plasma frequency is 1.63 eV along b, 0.73 at 6° from c and 0.32 at 6° from the normal to the bc plane, with a root mean square of 1.05. On their own k-mesh, these sums have 0.23 states per eV and atom at the Fermi level.", "The resistivity times λ is 49.0 × 10⁻¹⁶ Ω m² along b, 189 at 7° from c and 838 at 7° from the normal to the bc plane, with a harmonic mean of 112.", "In this method it has few carriers, whose number rests on a slight overlap of the bands, so these figures are only rough.", "The remaining notes are on the crystal's structure and ground state.", "The crystal's relaxation moved far from the starting structure."]}, "run_times": {"this_property": ["r²SCAN+rVV10 single point with band energies, 7 runs (20 atoms, 84 k-points): from 24 s (bands at 46 k-points) to 4.5 min (bands at 320 k-points) on 16 vCPUs, summing to 13 min.", "BoltzTraP2, band interpolation and Boltzmann transport, 4 runs (20 atoms, 5 bands): from 2 s (46 irreducible k-points) to 3 s (817 irreducible k-points) on 4 vCPUs (Intel Xeon), summing to 9 s.", "Together these used 3.5 vCPU-hours."]}}